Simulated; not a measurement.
{"formula": "Zn2OSe", "space_group": "I-42d", "property": "refractive index and optical absorption", "method": {"name": "r²SCAN by independent particles, moved to HSE06's gap, without excitons, local fields, phonons or spin–orbit coupling", "program": "dft", "known_error": "In our tests on 54 crystals with direct gaps over 1.2 eV, it missed the refractive index measured below the gap by 3% on average, while Abbe numbers were about a quarter too high, and absorption near the edge was often only half the measured."}, "notes": ["The onsets share the error of HSE06's gap. In our tests on 150 semiconductors to which it gave 1 to 4 eV, HSE06 missed the measured gap by 0.3 eV on average, and was up to about 1 eV too narrow in ionic ones.", "The remaining notes are on the crystal's structure and ground state.", "The gap of an oxide of Zn, Cd, In or tetravalent Sn in r²SCAN is often half the real one."], "caution": "Some of these results are doubtful; see the notes after them.", "values": {"refractive_index_at_long_wavelengths": 2.38, "electronic_permittivity": 5.65, "refractive_index_at_589_nm": 2.61, "refractive_index_at_589_nm_by_polarisation": {"across c": 2.6, "along c": 2.64}, "birefringence_at_long_wavelengths": 0.0, "birefringence_at_589_nm": 0.038, "abbe_number": null, "onset_of_direct_absorption_at_1_per_μm_eV": 1.91, "onset_above_band_gap_eV": 0.09, "onset_of_direct_absorption_at_10_per_μm_eV": 3.23, "direct_absorption_at_589_nm_per_μm": 1.9, "efficiency_of_an_ideal_solar_cell_0.5_μm_thick_by_direct_absorption_percent": 22.6}, "structure": {"cell": {"a": 5.092, "c": 10.129}, "sites": [["Zn", "8d", 0.176, 0.25, 0.125], ["O", "4a", 0, 0, 0], ["Se", "4b", 0, 0, 0.5]], "relaxed_in": "r²SCAN", "starting_structure": "a calculated one from the Alexandria database"}, "ground_state": {"method": "r²SCAN", "program": "dft", "energy_above_hull_meV_per_atom": 102, "magnetic_order": "none"}, "notes_on_the_results": {"notes": ["Every transition is moved up by 0.69 eV, which makes the least direct gap 1.84 eV, as in HSE06. That is also its band gap, to within 0.02 eV.", "The transition across r²SCAN's least direct gap, at Γ, is allowed: its Kane energy 2|p|²/m is 2.75 eV, as a mean over polarisations (0.00 across c and 8.2 along c).", "Some polarisation reaches 1 per μm at 1.85 eV, and at 2.21 eV all of them do, a spread of 0.36 eV. By axis, it is first reached at 2.21 eV across c and 1.85 eV along c.", "Up to 9 eV, the mean ε₂, smoothed, has peaks of 4.3 at 4.6 eV, 5.8 at 5.4 eV and 7.8 at 8.5 eV.", "Light of 589 nm lies above the direct gap, so the index there is the real part of a complex one, which we haven't tested and which can change fast with the wavelength. The mean index rises by 0.0266 from 656 to 486 nm, for an Abbe number of 60.6, which doesn't count, since the crystal absorbs at or near those wavelengths.", "Sunlight (AM1.5G) offers 18.9 mA/cm² above the band gap of 1.83 eV, of which a film 500 nm thick on a mirror, with no reflection at its front, absorbs 16.1. With only the radiative loss of a perfect absorber with that gap, a film's efficiency would be 22.6%."]}, "run_times": {"this_property": ["HSE06 single point with band energies (8 atoms, 147 k-points, bands at 2 k-points): 37 s on 16 vCPUs (AMD EPYC).", "r²SCAN single point with independent-particle optics, 2 runs (8 atoms, 128 k-points): 12 s (1 k-point for the optics, 12 empty bands) and 90 s (28 empty bands) on 4 vCPUs (Intel Xeon).", "Together these used 17 vCPU-minutes."]}}